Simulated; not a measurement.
{"formula": "Cs7SbH2Br2", "space_group": "Imm2", "property": "spin–orbit splittings at the band edges", "method": {"name": "r²SCAN with spin–orbit coupling", "program": "dft", "known_error": "In our tests on 11 semiconductors with no atom heavier than tellurium, r²SCAN's split-off energies were typically 5% under the measured ones (in Carrier and Wei, arXiv:cond-mat/0403409), while its gaps are usually too narrow, and its spin splittings have had only one test against measurement (Sakano et al., arXiv:1205.3005)."}, "notes": ["The bands, and so the gap, were made self-consistent with spin–orbit coupling, with no atom moved.", "Coordinates of k are in the reciprocal axes of the conventional cell.", "The remaining notes are on the crystal's structure and ground state.", "Without spin–orbit coupling, a narrow gap in r²SCAN+rVV10 of a compound of Sb, Te, Hg or Tl can be too wide as well as too narrow."], "structure": {"cell": {"a": 6.766, "b": 24.082, "c": 6.858}, "sites": [["Cs", "2a", 0, 0, 0], ["Cs", "4d", 0, 0.0977, 0.4479], ["Cs", "4d", 0, 0.2368, 0.9229], ["Cs", "4d", 0, 0.4039, 0.3955], ["Sb", "2b", 0, 0.5, 0.8865], ["H", "4d", 0, 0.1164, 0.8951], ["Br", "4d", 0, 0.2501, 0.4225]], "relaxed_in": "r²SCAN+rVV10", "starting_structure": "a calculated one from the Alexandria database"}, "values": {"r²SCAN_gap_without_the_coupling_eV": 1.11, "r²SCAN_gap_with_the_coupling_eV": 1.08, "valence_top_at": "near k = (0.5, 0.33, 0.5)", "conduction_bottom_at": "Γ", "valence_spin_splitting_meV": 1, "valence_spin_splitting_coefficient_α_eV_Å": "under 0.05", "conduction_spin_splitting_meV": 0, "conduction_spin_splitting_coefficient_α_eV_Å": "under 0.05"}, "ground_state": {"method": "r²SCAN+rVV10", "program": "dft", "energy_above_hull_meV_per_atom": 73, "magnetic_order": "none"}, "notes_on_the_results": {"notes": ["Without the coupling, the valence edge at the zone-boundary point k = (0.5, 0, 0.5) has three levels within 426 meV. With it, the second pair of levels there lies 340 meV lower than the first, and the third 599 meV lower. The closest fit to one threefold level has a split-off energy of 322 meV. That doesn't count as a value, since levels so far apart may be unrelated, and fit by chance.", "Without the coupling, the conduction edge isn't a threefold level that lies clear of the other bands, so it gets no split-off energy.", "Spins at the valence edge: the band's two branches lie 1.0 meV apart. The edge lies 0.087 Å⁻¹ from the zone-boundary point k = (0.5, 0, 0.5), where time reversal makes them meet, and under 1 meV higher than the band there. Near that point they have no splitting that is linear in k, or one with a coefficient under 0.05 eV Å. The fit gives about 0.035, which is too small to be resolved here.", "Spins at the conduction edge: the band's two branches lie within 1 meV of each other. Near Γ they have no splitting that is linear in k, or one with a coefficient under 0.05 eV Å. The fit gives about 0.016, which is too small to be resolved here."]}, "run_times": {"this_property": ["r²SCAN single point, 2 runs (12 atoms): 18 s (24 k-points) and 32 s (64 k-points) on 4 vCPUs (Intel Xeon).", "r²SCAN single point with band energies (12 atoms, 24 k-points, bands at 38 k-points): 12 s on 16 vCPUs (Intel Xeon).", "r²SCAN single point with band energies (12 atoms, 24 k-points, bands at 13 k-points): 20 s on 4 vCPUs (Intel Xeon).", "r²SCAN+SOC single point with band energies (12 atoms, 24 k-points, with a search for the band edges over many further k-points): 3.0 min on 16 vCPUs (Intel Xeon).", "Together these used 57 vCPU-minutes."]}}